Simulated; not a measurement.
{"formula": "RbAlP2S7", "space_group": "C2", "property": "refractive index and optical absorption", "method": {"name": "r²SCAN+rVV10 by independent particles, moved to HSE06's gap, without excitons, local fields, phonons or spin–orbit coupling", "program": "dft", "known_error": "In our tests on 54 crystals with direct gaps over 1.2 eV, it missed the refractive index measured below the gap by 3% on average, while Abbe numbers were about a quarter too high, and absorption near the edge was often only half the measured."}, "notes": ["Local fields, which are strong in a molecule or a molecular ion, would lower the index most along its bonds, and can halve the birefringence.", "The onsets share the error of HSE06's gap. In our tests on 150 semiconductors to which it gave 1 to 4 eV, HSE06 missed the measured gap by 0.3 eV on average, and was up to about 1 eV too narrow in ionic ones.", "The remaining notes are on the crystal's structure and ground state.", "The gap in r²SCAN+rVV10 is typically 20 to 30% too narrow, by our tests."], "structure": {"cell": {"a": 8.555, "b": 9.579, "c": 6.436, "beta": 97.3}, "sites": [["Rb", "2a", 0, 0, 0], ["Al", "2b", 0, 0.596, 0.5], ["P", "4c", 0.2017, 0.2483, 0.5767], ["S", "2b", 0, 0.1165, 0.5], ["S", "4c", 0.1422, 0.4218, 0.7262], ["S", "4c", 0.1608, 0.623, 0.2224], ["S", "4c", 0.1833, 0.7683, 0.6764]], "relaxed_in": "r²SCAN+rVV10", "starting_structure": "a calculated one from the Open Quantum Materials Database"}, "values": {"refractive_index_at_long_wavelengths": 2.2, "electronic_permittivity": 4.84, "refractive_index_at_589_nm": 2.29, "refractive_index_at_589_nm_by_polarisation": {"nearly perpendicular to the ab plane": 2.19, "along b": 2.3, "at 4° from a": 2.37}, "birefringence_at_long_wavelengths": 0.14, "birefringence_at_589_nm": 0.174, "abbe_number": 18, "onset_of_direct_absorption_at_1_per_μm_eV": 3.79, "onset_above_band_gap_eV": 0.1, "onset_of_direct_absorption_at_10_per_μm_eV": 4.01, "direct_absorption_at_589_nm_per_μm": 0, "efficiency_of_an_ideal_solar_cell_0.5_μm_thick_by_direct_absorption_percent": 0.4}, "ground_state": {"method": "r²SCAN+rVV10", "program": "dft", "energy_above_hull_meV_per_atom": 0, "magnetic_order": "none"}, "notes_on_the_results": {"notes": ["Every transition is moved up by 0.75 eV, which makes the least direct gap 3.68 eV, as in HSE06. That is also its band gap.", "The transition across r²SCAN+rVV10's least direct gap, at Γ, is weak: its Kane energy 2|p|²/m is 0.24 eV, as a mean over polarisations. The first transition at that point whose mean Kane energy is 1 eV or more lies 1.40 eV higher.", "Some polarisation reaches 1 per μm at 3.69 eV, and at 3.88 eV all of them do, a spread of 0.19 eV. The first polarisation lies at 25° from a and the last at 14° from c, 87° apart.", "Up to 11 eV, the mean ε₂, smoothed by 0.1 eV, has peaks of 6.1 at 6.4 eV and 7.9 at 8.9 eV."]}, "run_times": {"this_property": ["HSE06 single point with band energies (11 atoms, 42 k-points, bands at 6 k-points): 19 s on 16 vCPUs (Intel Xeon).", "r²SCAN+rVV10 single point with independent-particle optics (11 atoms, 75 k-points, 81 bands, k·p interpolation between the k-points): 77 s on 4 vCPUs (Intel Xeon).", "r²SCAN+rVV10 single point with independent-particle optics (11 atoms, 75 k-points, 1 k-point for the optics, 22 empty bands): 48 s on 4 vCPUs (Intel Xeon).", "Together these used 13 vCPU-minutes."]}}